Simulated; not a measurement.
{"formula": "Sr3InAlO6", "space_group": "R-3c", "property": "refractive index and optical absorption", "method": {"name": "r²SCAN by independent particles, moved to HSE06's gap, without excitons, local fields, phonons or spin–orbit coupling", "program": "dft", "known_error": "In our tests on 54 crystals with direct gaps over 1.2 eV, it missed the refractive index measured below the gap by 3% on average, while Abbe numbers were about a quarter too high, and absorption near the edge was often only half the measured."}, "notes": ["The remaining notes are on the crystal's structure and ground state.", "The gap in r²SCAN is typically 20 to 30% too narrow, by our tests."], "structure": {"cell": {"a": 9.662, "c": 11.027}, "sites": [["Sr", "18e", 0.364, 0, 0.25], ["In", "6a", 0, 0, 0.25], ["Al", "6b", 0, 0, 0], ["O", "36f", 0.0201, 0.1694, 0.3922]], "relaxed_in": "r²SCAN", "starting_structure": "a guess, made by putting other elements into another crystal's structure, and relaxing or resizing it with learned potentials"}, "values": {"refractive_index_at_long_wavelengths": 1.87, "electronic_permittivity": 3.51, "refractive_index_at_589_nm": 1.91, "refractive_index_at_589_nm_by_polarisation": {"across c": 1.88, "along c": 1.95}, "birefringence_at_long_wavelengths": 0.067, "birefringence_at_589_nm": 0.073, "abbe_number": 39, "onset_of_direct_absorption_at_1_per_μm_eV": 4.64, "onset_above_band_gap_eV": 0.18, "onset_of_direct_absorption_at_10_per_μm_eV": 5.41, "direct_absorption_at_589_nm_per_μm": 0, "efficiency_of_an_ideal_solar_cell_0.5_μm_thick_by_direct_absorption_percent": 0.0}, "ground_state": {"method": "r²SCAN", "program": "dft", "energy_above_hull_meV_per_atom": 9, "magnetic_order": "none"}, "notes_on_the_results": {"notes": ["Every transition is moved up by 0.97 eV, which makes the least direct gap 4.62 eV, as in HSE06. The band gap in HSE06 is 4.46 eV, and without phonons nothing is absorbed between the two.", "The transition across r²SCAN's least direct gap, at Γ, is allowed: its Kane energy 2|p|²/m is 3.67 eV, as a mean over polarisations (5.5 across c and 0.00 along c). That is summed over the 2 transitions within about 0.03 eV of the lowest.", "Some polarisation reaches 1 per μm at 4.63 eV, and at 4.99 eV all of them do, a spread of 0.36 eV. By axis, it is first reached at 4.63 eV across c and 4.99 eV along c.", "Up to 12 eV, the mean ε₂, smoothed, has peaks of 2.7 at 7.0 eV, 4.4 at 9.2 eV and 3.7 at 11.1 eV.", "The onsets share the error of HSE06's gap. In our tests on crystals other than halides to which it gave 4 to 6 eV, HSE06 missed 14 measured band gaps by 0.4 eV on average, nearly always too narrow, and 28 edges of absorption by as much, either way."]}, "run_times": {"this_property": ["HSE06 single point with band energies (22 atoms, 3×3×3 k-mesh, bands at 3 k-points): 25 s on 16 vCPUs (AMD EPYC).", "r²SCAN single point with independent-particle optics, 2 runs (22 atoms, 54 k-points): 19 s (1 k-point for the optics, 68 empty bands) and 11 min (95 empty bands) on 4 vCPUs (AMD EPYC).", "Together these used 51 vCPU-minutes."]}}